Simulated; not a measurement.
{"material": "amorphous SiO₂/largely crystalline HfO₂ with an oxide layer of 75% Rb and 25% Ge", "family": "dipole layers between amorphous silica and largely crystalline hafnia", "design": {"dopant": "Rb", "codopant": "Ge", "share": 25}, "added_cations_1e14_per_cm2": {"Ge": 1.81, "Rb": 5.44}, "method": "Learned potentials made this structure. NEP89 quenched the two films, and PET-MAD relaxed them, and then, with every mass set to 25 u, melted the middle of the stack at 5000 K, held it at 3200 K for 4.5 ps, cooled it to 1400 K in 9 ps and then to 100 K, and relaxed it. r²SCAN at 500 eV (PAW, Γ point, dipole correction) then relaxed it for up to 12 steps, towards 0.12 eV/Å. Atoms tagged 0 stayed where the potentials put them, and those tagged 2 moved as one body. The undoped stacks' and crystalline oxides' values were calculated beforehand in the DFT code, with the same PAW files. A threshold shift is the vacuum step of a blank, which is the same stack with a layer of HfO₂, less this stack's.", "check_against_measurements": "This method missed its check: for six elements, differences between mean shifts were 0.32 V off, where 0.25 was allowed and predicting no change gives 0.44. That supports a large change's direction, and not its size. The other quantities are unchecked. No measured shift was compared for Ge. No measured shift was compared for Rb.", "limits": "There is no silicon channel, gate metal or fixed charge, and the layer was put at the interface by hand. The potentials have no explicit long-range electrostatics. PET-MAD's energies favour large dipoles more than r²SCAN's do, so it probably exaggerates differences between layers. The slab's free faces can set its gap. The melt's height is fixed by an assumed volume for each oxide, which the added thickness mostly repeats.", "note": "This is one small glass. Its step scatters from glass to glass by 0.6 to 1.2 V, depending on the layer, so only the mean of many is a prediction. A state's shares are as the DFT code divides it among the atoms, and another division would give other shares.", "zero_of_the_shifts": "The blank only adds HfO₂ to HfO₂, which should shift nothing, yet its vacuum step lies 0.26 ± 0.05 V from that of the stack with no layer, for an unknown cause. So the zero of these shifts is unsure by about that much, and those from the blank were mostly more negative than the measured ones.", "threshold_shift_of_all_cells_V": {"mean": -1.638, "standard_error": 0.102, "cells": 123, "mean_from_the_stack_with_no_layer": -1.373}, "r2SCAN": {"vacuum_step_hafnia_less_silica_eV": -0.719, "slab_gap_eV": 4.221, "highest_filled_state_shares": {"O": 0.96, "Si": 0.0, "Hf": 0.04, "Rb": 0.0, "Ge": 0.0}, "lowest_empty_state_shares": {"O": 0.49, "Si": 0.02, "Hf": 0.35, "Rb": 0.13, "Ge": 0.02}, "threshold_shift_V": -0.077, "largest_force_left_eV_per_angstrom": 0.092, "dopants": {"Ge": {"effective_coordination_number": 4.43, "oxygen_bond_angstrom": 1.79, "share_of_its_oxygens_on_Si": 0.5, "share_of_its_oxygens_on_Hf": 0.38}, "Rb": {"effective_coordination_number": 5.83, "oxygen_bond_angstrom": 2.975, "share_of_its_oxygens_on_Si": 0.48, "share_of_its_oxygens_on_Hf": 0.48}}, "Si_O_Si_bridges": 46, "oxygens_on_one_Si": 5, "O_O_bonds": 0}, "structure_from_the_learned_potentials": {"cell_angstrom": [10.5, 10.5, 29.0], "elements": "O Si O O Si O O O Si O O O Si Si O O Si O O Si Si Si O O O O O O O Si Si O O Si O Si Si O Si O O O O O O O Si O O Si O Si O Si O Si O O O Si O O O Si O O Si Si O O O O O O Hf O O Hf O Hf O Hf O O Hf O O O O O O Hf O O Hf Hf O O Hf O Hf O O O O O O Hf Hf Hf O Hf O Hf Hf O Hf O O O O Hf O O O Hf Hf O O Hf O O O Hf O O Hf O O O Hf O O O Rb Ge Ge Rb O Rb Rb Rb Rb O O O O O O", "tags": "111010011110011110000000011011011100110100001000111110100110100100001011222122221211212122112121111122112111112221121122112212211222121112221221111111111111111", "positions_angstrom": [[1.789, 9.914, 10.963], [0.261, 10.392, 10.992], [5.953, 6.157, 9.038], [5.727, 4.44, 7.213], [4.135, 8.145, 11.591], [9.86, 3.636, 5.814], [4.069, 10.345, 7.552], [7.696, 7.929, 10.425], [1.748, 2.61, 13.255], [6.992, 4.006, 9.692], [5.649, 7.778, 12.176], [3.89, 1.062, 5.21], [5.192, 7.603, 5.998], [6.066, 1.061, 10.779], [0.872, 4.725, 9.725], [3.214, 5.747, 9.05], [1.594, 6.053, 9.146], [2.062, 2.992, 5.562], [9.553, 6.292, 5.971], [6.739, 4.906, 8.371], [4.602, 10.347, 6.007], [10.162, 10.208, 6.439], [0.714, 2.523, 7.75], [4.682, 3.587, 5.125], [3.867, 2.398, 7.468], [8.008, 8.675, 13.042], [2.384, 1.232, 12.626], [0.279, 1.008, 5.642], [8.897, 2.345, 8.978], [8.583, 8.704, 9.286], [3.622, 2.554, 5.848], [1.271, 7.254, 10.191], [4.759, 1.477, 11.627], [7.021, 8.616, 11.744], [6.201, 0.14, 6.174], [4.479, 6.776, 8.841], [1.234, 7.237, 11.84], [0.347, 1.361, 10.25], [4.22, 1.172, 8.494], [3.196, 1.074, 9.754], [7.399, 4.626, 5.237], [4.439, 8.884, 5.3], [8.222, 4.952, 7.684], [5.248, 6.187, 5.203], [5.713, 1.239, 9.182], [1.017, 6.368, 7.679], [5.783, 4.693, 5.621], [9.318, 7.638, 8.307], [0.521, 5.763, 12.152], [0.356, 4.415, 11.235], [3.978, 9.689, 11.952], [3.114, 0.47, 11.347], [10.119, 0.17, 12.448], [8.778, 4.847, 6.138], [6.618, 10.106, 11.235], [7.301, 9.563, 6.677], [8.658, 9.953, 5.898], [1.46, 3.44, 11.863], [2.886, 7.239, 12.211], [10.303, 7.266, 7.063], [7.339, 2.043, 11.183], [10.142, 0.188, 7.993], [4.367, 7.405, 7.368], [8.204, 3.064, 10.248], [7.586, 9.566, 8.28], [0.325, 8.695, 6.409], [10.347, 1.604, 8.761], [0.586, 2.57, 6.134], [9.311, 3.874, 11.148], [6.732, 8.081, 6.275], [9.668, 9.5, 10.175], [4.262, 7.895, 9.988], [8.811, 9.342, 21.86], [5.312, 6.619, 22.059], [1.812, 8.094, 23.445], [7.154, 5.326, 20.233], [3.554, 1.698, 23.869], [0.058, 0.257, 22.339], [5.305, 4.09, 21.863], [0.058, 5.506, 22.346], [5.219, 6.652, 18.862], [5.314, 8.093, 23.45], [5.953, 1.638, 17.285], [3.765, 10.491, 20.252], [7.06, 0.255, 22.346], [0.212, 2.568, 13.893], [7.057, 1.695, 23.874], [4.154, 2.755, 19.458], [0.062, 9.389, 23.812], [1.81, 6.619, 22.057], [8.75, 0.398, 14.529], [8.975, 3.864, 19.783], [1.808, 1.37, 22.053], [10.06, 8.713, 15.131], [8.806, 2.842, 23.45], [1.92, 9.814, 19.64], [10.356, 8.007, 19.354], [3.419, 5.18, 20.287], [7.256, 6.387, 18.404], [8.569, 4.825, 18.063], [1.806, 2.841, 23.446], [7.065, 9.389, 23.822], [7.149, 8.02, 19.713], [0.972, 6.874, 17.242], [3.561, 6.949, 23.869], [1.967, 1.396, 18.893], [8.37, 7.492, 17.193], [5.537, 1.153, 19.222], [10.229, 8.447, 17.11], [7.303, 3.12, 17.34], [0.058, 1.694, 23.87], [3.559, 5.506, 22.344], [8.81, 6.62, 22.058], [4.995, 8.452, 19.763], [10.468, 1.186, 18.353], [8.808, 1.372, 22.057], [1.365, 6.447, 19.137], [5.248, 9.728, 18.36], [3.564, 9.391, 23.821], [0.063, 6.947, 23.873], [6.73, 2.928, 19.508], [8.72, 9.252, 19.779], [5.317, 9.34, 21.864], [5.31, 1.368, 22.06], [7.091, 0.19, 20.222], [8.812, 8.093, 23.447], [7.059, 5.505, 22.347], [10.468, 5.383, 20.229], [2.805, 3.261, 14.241], [3.559, 0.256, 22.343], [7.049, 4.137, 23.824], [1.816, 9.34, 21.86], [2.853, 7.979, 19.513], [5.306, 2.843, 23.449], [1.189, 9.783, 17.759], [0.015, 0.026, 20.222], [5.26, 4.5, 19.638], [8.8, 4.092, 21.866], [7.063, 6.945, 23.875], [1.806, 4.09, 21.863], [2.138, 3.303, 19.796], [0.051, 4.137, 23.82], [3.554, 4.14, 23.821], [9.081, 10.076, 17.991], [6.88, 9.538, 16.102], [9.626, 1.818, 15.066], [9.593, 9.408, 13.57], [9.809, 5.569, 14.988], [0.146, 2.753, 19.88], [2.918, 0.94, 16.121], [4.162, 4.21, 11.358], [6.158, 1.862, 13.982], [3.236, 5.235, 16.084], [0.213, 1.575, 16.403], [0.313, 8.223, 12.668], [8.794, 2.289, 18.356], [8.302, 2.94, 15.531], [1.83, 4.578, 18.378], [6.018, 4.698, 17.619]]}, "structure_after_r2SCAN": {"cell_angstrom": [10.5, 10.5, 29.0], "elements": "O Si O O Si O O O Si O O O Si Si O O Si O O Si Si Si O O O O O O O Si Si O O Si O Si Si O Si O O O O O O O Si O O Si O Si O Si O Si O O O Si O O O Si O O Si Si O O O O O O Hf O O Hf O Hf O Hf O O Hf O O O O O O Hf O O Hf Hf O O Hf O Hf O O O O O O Hf Hf Hf O Hf O Hf Hf O Hf O O O O Hf O O O Hf Hf O O Hf O O O Hf O O Hf O O O Hf O O O Rb Ge Ge Rb O Rb Rb Rb Rb O O O O O O", "tags": "111010011110011110000000011011011100110100001000111110100110100100001011222122221211212122112121111122112111112221121122112212211222121112221221111111111111111", "positions_angstrom": [[1.826, 9.9, 10.897], [0.29, 10.348, 10.968], [5.952, 6.153, 9.038], [5.727, 4.44, 7.213], [4.146, 8.114, 11.571], [9.86, 3.636, 5.814], [4.069, 10.345, 7.552], [7.681, 7.889, 10.369], [1.77, 2.56, 13.177], [6.99, 3.991, 9.682], [5.654, 7.734, 12.144], [3.89, 1.062, 5.21], [5.192, 7.603, 5.998], [6.088, 1.027, 10.744], [0.873, 4.682, 9.67], [3.238, 5.718, 9.034], [1.617, 6.004, 9.118], [2.062, 2.992, 5.562], [9.553, 6.292, 5.971], [6.739, 4.906, 8.371], [4.602, 10.347, 6.007], [10.162, 10.208, 6.439], [0.714, 2.523, 7.75], [4.682, 3.587, 5.125], [3.867, 2.398, 7.468], [8.028, 8.576, 12.967], [2.428, 1.175, 12.615], [0.279, 1.008, 5.642], [8.894, 2.339, 8.947], [8.582, 8.697, 9.275], [3.622, 2.554, 5.848], [1.311, 7.202, 10.157], [4.784, 1.429, 11.601], [7.026, 8.562, 11.696], [6.201, 0.14, 6.174], [4.479, 6.776, 8.841], [1.278, 7.143, 11.792], [0.334, 1.333, 10.246], [4.22, 1.172, 8.494], [3.205, 1.086, 9.748], [7.399, 4.626, 5.237], [4.439, 8.884, 5.3], [8.222, 4.952, 7.684], [5.248, 6.187, 5.203], [5.725, 1.216, 9.154], [1.017, 6.368, 7.679], [5.783, 4.693, 5.621], [9.318, 7.638, 8.307], [0.589, 5.674, 12.12], [0.384, 4.35, 11.183], [3.987, 9.651, 11.944], [3.143, 0.444, 11.323], [10.178, 0.076, 12.44], [8.778, 4.847, 6.138], [6.627, 10.067, 11.212], [7.301, 9.563, 6.677], [8.658, 9.953, 5.898], [1.487, 3.348, 11.759], [2.922, 7.179, 12.18], [10.303, 7.266, 7.063], [7.361, 2.001, 11.149], [10.142, 0.188, 7.993], [4.367, 7.405, 7.368], [8.206, 3.045, 10.226], [7.586, 9.566, 8.28], [0.325, 8.695, 6.409], [10.347, 1.604, 8.761], [0.586, 2.57, 6.134], [9.323, 3.85, 11.114], [6.732, 8.081, 6.275], [9.667, 9.478, 10.165], [4.264, 7.907, 9.965], [8.966, 8.895, 21.626], [5.466, 6.172, 21.826], [1.967, 7.646, 23.211], [7.298, 4.898, 20.003], [3.708, 1.25, 23.635], [0.213, -0.19, 22.105], [5.46, 3.642, 21.629], [0.213, 5.058, 22.112], [5.353, 6.248, 18.614], [5.468, 7.645, 23.216], [6.067, 1.221, 17.065], [3.938, 10.069, 20.016], [7.214, -0.192, 22.112], [0.233, 2.453, 13.778], [7.212, 1.248, 23.64], [4.292, 2.346, 19.218], [0.216, 8.941, 23.578], [1.964, 6.171, 21.823], [8.832, 0.132, 14.494], [9.131, 3.432, 19.555], [1.963, 0.922, 21.819], [10.15, 8.424, 14.985], [8.96, 2.394, 23.216], [2.076, 9.413, 19.402], [10.519, 7.572, 19.139], [3.55, 4.775, 20.043], [7.388, 5.964, 18.191], [8.696, 4.395, 17.852], [1.961, 2.394, 23.212], [7.22, 8.941, 23.588], [7.296, 7.589, 19.497], [1.189, 6.507, 17.031], [3.716, 6.502, 23.635], [2.12, 0.979, 18.675], [8.552, 7.062, 17.02], [5.668, 0.724, 19.007], [10.396, 8.047, 16.914], [7.415, 2.705, 17.157], [0.213, 1.247, 23.636], [3.714, 5.058, 22.11], [8.965, 6.172, 21.824], [5.152, 8.041, 19.537], [10.608, 0.773, 18.137], [8.963, 0.925, 21.823], [1.539, 6.035, 18.923], [5.402, 9.3, 18.121], [3.718, 8.944, 23.587], [0.218, 6.499, 23.64], [6.857, 2.501, 19.288], [8.869, 8.816, 19.554], [5.472, 8.892, 21.63], [5.464, 0.921, 21.826], [7.23, -0.25, 19.987], [8.967, 7.645, 23.213], [7.213, 5.057, 22.114], [10.637, 4.939, 19.997], [2.784, 3.301, 14.138], [3.713, -0.192, 22.109], [7.204, 3.69, 23.59], [1.97, 8.893, 21.626], [3.012, 7.579, 19.267], [5.46, 2.396, 23.215], [1.333, 9.405, 17.532], [0.161, -0.405, 19.993], [5.394, 4.078, 19.418], [8.955, 3.644, 21.632], [7.218, 6.498, 23.641], [1.961, 3.643, 21.629], [2.274, 2.894, 19.56], [0.206, 3.69, 23.586], [3.709, 3.693, 23.587], [9.234, 9.656, 17.778], [7.032, 9.087, 15.934], [9.732, 1.567, 14.926], [9.65, 9.235, 13.494], [10.12, 5.04, 15.113], [0.299, 2.324, 19.65], [3.076, 0.79, 15.979], [4.226, 4.194, 11.479], [6.294, 1.36, 13.93], [3.566, 5.124, 16.018], [0.372, 1.284, 16.206], [0.343, 8.168, 12.519], [8.928, 1.861, 18.138], [8.39, 2.652, 15.36], [1.97, 4.158, 18.127], [6.14, 4.282, 17.403]]}, "run_times": ["melt and quench of 2 cells with the learned potential PET-MAD, 64 runs (159 atoms): 2,054 to 6,371 s each on 4 vCPUs (AMD EPYC, Intel Xeon).", "r²SCAN relaxation, 125 runs (159 atoms): 105 to 773 s each on 16 vCPUs (AMD EPYC, Intel Xeon).", "HSE06 single point, 4 runs (159 atoms): 440 to 1,208 s each on 16 vCPUs (AMD EPYC, Intel Xeon)."]}